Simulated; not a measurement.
{"pair": "Fe–Ga", "atomic_numbers": [26, 31], "series": ["Short-range repulsion between Fe and another atom", "Short-range repulsion between Ga and another atom"], "about": "The energy of two neutral atoms as they're pushed together, over that of the separate atoms in the same method. It sets how an ion scatters and slows in plasma etching, sputtering and implantation. Each value is that of the lowest electronic state found with the nuclei at rest. A real collision can be too fast to stay in that state, and can eject electrons, and in a solid the neighbours change the last few eV.", "method": "All-electron calculations in PySCF, spin-unrestricted, with scalar relativity (spin-free X2C), Gaussian nuclei, density fitting and no spin–orbit coupling. The basis is Dyall's uncontracted all-electron triple-zeta one, to which we added even-tempered diffuse functions, and d and f functions in its gaps. It has no counterpoise correction. Of the functionals, r²SCAN is the main one, and only ωB97M-V has a term for dispersion.", "search": "At each distance r²SCAN searched the spins and the numbers of filled σ, π, δ and φ orbitals, in the like double-zeta basis, with real orbitals and the symmetry C2v. It moved one electron at a time, tried the neighbouring distances' configurations and orbitals, and tried opposite spins on the two atoms. The other methods ranked up to twelve of its configurations within 2 eV of its lowest, in that basis. Its own lowest few and each of theirs were then run in the triple-zeta basis, where each method gives its lowest. They all start from r²SCAN's orbitals, so they can miss a state that it puts higher or lacks, as where Hartree–Fock would part the two spins further, or slide into another of the same symmetry. No solution's stability was tested, so one may be a saddle point, and too high. For each free atom, up to eight within 2 eV were run in every method. A d-block atom was also run from every high-spin filling of its s and d orbitals, and of their hybrids. Under about 100 eV, Hartree–Fock then made a like search of its own for the pair, and gives the lower of its two results. MP2 and CCSD(T) weren't run on that search's states.", "correlated_methods": "CCSD(T) is unrestricted MP2 in the triple-zeta basis, plus the difference between CCSD(T) and MP2 in the double-zeta one, without its highest empty orbitals. For the pair it's the lowest over the configurations that are lowest in r²SCAN, ωB97M-V or MP2. A run with an amplitude over 0.6 has broken down, and isn't counted, for the pair or for an atom. CCSD(T) also needs the same Hartree–Fock determinant in both bases. So under 100 eV it isn't given where a jump in the difference between their MP2 correlation energies suggests otherwise, as at about 0.2% of points. MP2 and CCSD(T) correlate the outer 21 of the 57 electrons, and are given only at distances where a gap still lies between those and the rest. In MP2 tests of four heavy pairs that freeze shallow shells, that raised the repulsion by up to 4% at 20 to 110 eV, and by up to 16% at a few eV.", "formulas": "ZBL, Kr–C and Molière aren't calculations of this pair. They're the general screened Coulomb formulas that simulators of sputtering and implantation use, with the last two on Firsov's screening length, as in SDTrimSP's manual (Mutzke et al., report IPP 2019-02).", "numerical_checks": "A sample of 89 pairs was searched again, about twice as widely. Atoms with open d shells are the hardest to search, and there is one such atom in 39 of those pairs, and two in 14. Of the sample's 1845 distances, the second search was over 0.05 eV lower at 5 (at worst by 0.08 eV, for Mg–La at 2.2 Å, or 4% of its energy of 2.11 eV), and the first at 4 (at worst by 0.12 eV, for Br–Zr at 2 Å, or 7.1% of its energy of -1.67 eV). At 24 test geometries of 12 pairs, a much finer grid, exact integrals on the same density, and dropping fewer nearly dependent functions each moved r²SCAN's repulsion by at most 0.004 eV, and at most 0.7%.", "lab_check": "This sort of pair hasn't been checked against measurements, which we have only for pairs of noble gases. Pairs of noble gases missed our check against 26 curves of 14 pairs, which were fitted to the scattering of fast beams between 1954 and 1974, and mostly come from one review (Leonas, Sov. Phys. Usp. 15, 266 (1973)). At the middles of those curves, from 0.4 to 78 eV, r²SCAN's closest approach is off by a mean 5.4% (the mark was 5%, the signed mean is +3.7% and the worst 13%), CCSD(T)'s by 5.4% and the ZBL formula's by 9.7%. In its changes between pairs, of a mean 0.61 Å, r²SCAN is off by 21% (the mark was a third), with the right sign in 219 of the 222 over 0.1 Å.", "doubts": ["Some of these results are doubtful; see the notes after them."], "free_atoms_in_r²SCAN": {"Fe": {"spin": 4, "highest_filled_level_eV": -4.53}, "Ga": {"spin": 1, "highest_filled_level_eV": -3.18}}, "energies_eV": [{"distance_Å": 0.25, "r²SCAN": 8514.9, "LDA": 8495.7, "PBE0": 8511.1, "ωB97M-V": 8515.4, "Hartree–Fock": 8522.6, "MP2": 8521.0, "CCSD(T)": 8520.8, "ZBL": 8666.2, "Kr–C": 8668.3, "Molière": 8627.3}, {"distance_Å": 0.3, "r²SCAN": 5524.7, "LDA": 5508.5, "PBE0": 5521.4, "ωB97M-V": 5525.3, "Hartree–Fock": 5530.7, "MP2": 5530.0, "CCSD(T)": 5529.6, "ZBL": 5639.4, "Kr–C": 5693.0, "Molière": 5851.7}, {"distance_Å": 0.35, "r²SCAN": 3795.0, "LDA": 3782.1, "PBE0": 3792.7, "ωB97M-V": 3796.1, "Hartree–Fock": 3800.4, "MP2": 3800.1, "CCSD(T)": 3799.8, "ZBL": 3829.0, "Kr–C": 3892.4, "Molière": 4154.6}, {"distance_Å": 0.4, "r²SCAN": 2590.5, "LDA": 2580.5, "PBE0": 2588.6, "ωB97M-V": 2591.4, "Hartree–Fock": 2593.5, "ZBL": 2687.6, "Kr–C": 2744.0, "Molière": 3046.8}, {"distance_Å": 0.45, "r²SCAN": 1779.0, "LDA": 1771.5, "PBE0": 1777.7, "ωB97M-V": 1780.1, "Hartree–Fock": 1780.3, "ZBL": 1937.5, "Kr–C": 1982.3, "Molière": 2287.5}, {"distance_Å": 0.5, "r²SCAN": 1254.9, "LDA": 1249.0, "PBE0": 1254.2, "ωB97M-V": 1256.1, "Hartree–Fock": 1255.8, "ZBL": 1427.7, "Kr–C": 1461.4, "Molière": 1747.6}, {"distance_Å": 0.6, "r²SCAN": 677.4, "LDA": 673.3, "PBE0": 677.3, "ωB97M-V": 678.8, "Hartree–Fock": 679.2, "ZBL": 816.3, "Kr–C": 834.2, "Molière": 1058.3}, {"distance_Å": 0.7, "r²SCAN": 399.6, "LDA": 396.2, "PBE0": 400.1, "ωB97M-V": 401.2, "Hartree–Fock": 404.0, "MP2": 402.1, "CCSD(T)": 402.4, "ZBL": 491.7, "Kr–C": 501.2, "Molière": 662.8}, {"distance_Å": 0.8, "r²SCAN": 244.9, "LDA": 241.3, "PBE0": 245.8, "ωB97M-V": 246.7, "Hartree–Fock": 252.9, "MP2": 246.9, "CCSD(T)": 248.3, "ZBL": 307.8, "Kr–C": 313.1, "Molière": 424.6}, {"distance_Å": 0.9, "r²SCAN": 150.0, "LDA": 146.6, "PBE0": 151.2, "ωB97M-V": 151.8, "Hartree–Fock": 159.1, "MP2": 150.4, "CCSD(T)": 152.8, "ZBL": 198.6, "Kr–C": 201.4, "Molière": 276.6}, {"distance_Å": 1.0, "r²SCAN": 92.25, "LDA": 89.03, "PBE0": 93.41, "ωB97M-V": 93.89, "Hartree–Fock": 100.6, "MP2": 92.38, "CCSD(T)": 94.4, "ZBL": 131.3, "Kr–C": 132.6, "Molière": 182.5}, {"distance_Å": 1.1, "r²SCAN": 57.54, "LDA": 54.48, "PBE0": 58.7, "ωB97M-V": 59.07, "Hartree–Fock": 65.33, "MP2": 57.94, "ZBL": 88.58, "Kr–C": 88.81, "Molière": 121.6}, {"distance_Å": 1.2, "r²SCAN": 36.04, "LDA": 33.51, "PBE0": 37.26, "ωB97M-V": 37.76, "Hartree–Fock": 42.18, "MP2": 34.6, "CCSD(T)": 37.79, "ZBL": 60.88, "Kr–C": 60.31, "Molière": 81.75}, {"distance_Å": 1.3, "r²SCAN": 22.13, "LDA": 20.49, "PBE0": 23.31, "ωB97M-V": 23.78, "Hartree–Fock": 27.92, "MP2": 21.44, "CCSD(T)": 23.97, "ZBL": 42.53, "Kr–C": 41.4, "Molière": 55.33}, {"distance_Å": 1.4, "r²SCAN": 13.47, "LDA": 11.96, "PBE0": 14.6, "ωB97M-V": 15.06, "Hartree–Fock": 18.77, "MP2": 13.12, "CCSD(T)": 15.23, "ZBL": 30.16, "Kr–C": 28.66, "Molière": 37.67}, {"distance_Å": 1.5, "r²SCAN": 7.964, "LDA": 6.518, "PBE0": 9.051, "ωB97M-V": 9.505, "Hartree–Fock": 12.92, "MP2": 8.778, "CCSD(T)": 9.649, "ZBL": 21.68, "Kr–C": 19.98, "Molière": 25.78}, {"distance_Å": 1.6, "r²SCAN": 4.433, "LDA": 2.886, "PBE0": 5.413, "ωB97M-V": 5.805, "Hartree–Fock": 8.864, "MP2": 6.761, "CCSD(T)": 5.92, "ZBL": 15.79, "Kr–C": 14.01, "Molière": 17.72}, {"distance_Å": 1.8, "r²SCAN": 0.757, "LDA": -0.752, "PBE0": 1.457, "ωB97M-V": 1.772, "Hartree–Fock": 4.353, "MP2": 2.144, "CCSD(T)": 1.879, "ZBL": 8.66, "Kr–C": 6.983, "Molière": 8.47}, {"distance_Å": 2.0, "r²SCAN": -1.095, "LDA": -2.158, "PBE0": -0.474, "ωB97M-V": -0.122, "Hartree–Fock": 2.116, "MP2": 0.468, "CCSD(T)": 0.013, "ZBL": 4.94, "Kr–C": 3.531, "Molière": 4.098}, {"distance_Å": 2.2, "r²SCAN": -1.795, "LDA": -2.678, "PBE0": -1.219, "ωB97M-V": -0.843, "Hartree–Fock": 0.827, "MP2": -0.125, "CCSD(T)": -0.696, "ZBL": 2.909, "Kr–C": 1.805, "Molière": 2.003}], "closest_approach": {"about": "The turning point of a head-on collision with that energy in the centre-of-mass frame, by interpolating each method's energies.", "values": [{"energy_eV": 1, "distance_Å": {"r²SCAN": 1.781, "LDA": 1.681, "PBE0": 1.835, "ωB97M-V": 1.862, "Hartree–Fock": 2.163, "MP2": 1.913, "CCSD(T)": 1.873, "ZBL": 2.633, "Kr–C": 2.378, "Molière": 2.396}, "formulas'_errors_in_%_of_r²SCAN's_distance": {"ZBL": 47.8, "Kr–C": 33.5, "Molière": 34.5}, "of_the_methods_but_Hartree–Fock": {"spread_in_%_of_r²SCAN's_distance": 13.1, "against_ZBL": "all stop the atoms closer together"}}, {"energy_eV": 3, "distance_Å": {"r²SCAN": 1.66, "LDA": 1.596, "PBE0": 1.703, "ωB97M-V": 1.721, "Hartree–Fock": 1.907, "MP2": 1.748, "CCSD(T)": 1.727, "ZBL": 2.188, "Kr–C": 2.048, "Molière": 2.087}, "formulas'_errors_in_%_of_r²SCAN's_distance": {"ZBL": 31.8, "Kr–C": 23.4, "Molière": 25.7}, "of_the_methods_but_Hartree–Fock": {"spread_in_%_of_r²SCAN's_distance": 9.2, "against_ZBL": "all stop the atoms closer together"}}, {"energy_eV": 10, "distance_Å": {"r²SCAN": 1.458, "LDA": 1.431, "PBE0": 1.48, "ωB97M-V": 1.489, "Hartree–Fock": 1.568, "MP2": 1.464, "CCSD(T)": 1.492, "ZBL": 1.751, "Kr–C": 1.696, "Molière": 1.755}, "formulas'_errors_in_%_of_r²SCAN's_distance": {"ZBL": 20.1, "Kr–C": 16.4, "Molière": 20.4}, "of_the_methods_but_Hartree–Fock": {"spread_in_%_of_r²SCAN's_distance": 4.2, "against_ZBL": "all stop the atoms closer together"}}, {"energy_eV": 30, "distance_Å": {"r²SCAN": 1.238, "LDA": 1.223, "PBE0": 1.246, "ωB97M-V": 1.25, "Hartree–Fock": 1.282, "MP2": 1.229, "CCSD(T)": 1.251, "ZBL": 1.402, "Kr–C": 1.387, "Molière": 1.46}, "formulas'_errors_in_%_of_r²SCAN's_distance": {"ZBL": 13.2, "Kr–C": 12.1, "Molière": 17.9}, "of_the_methods_but_Hartree–Fock": {"spread_in_%_of_r²SCAN's_distance": 2.3, "against_ZBL": "all stop the atoms closer together"}}, {"energy_eV": 100, "distance_Å": {"r²SCAN": 0.983, "LDA": 0.977, "PBE0": 0.986, "ωB97M-V": 0.987, "Hartree–Fock": 1.001, "MP2": 0.983, "CCSD(T)": 0.988, "ZBL": 1.069, "Kr–C": 1.07, "Molière": 1.149}, "formulas'_errors_in_%_of_r²SCAN's_distance": {"ZBL": 8.7, "Kr–C": 8.8, "Molière": 16.9}, "of_the_methods_but_Hartree–Fock": {"spread_in_%_of_r²SCAN's_distance": 1.2, "against_ZBL": "all stop the atoms closer together"}}, {"energy_eV": 300, "distance_Å": {"r²SCAN": 0.758, "LDA": 0.756, "PBE0": 0.759, "ωB97M-V": 0.759, "Hartree–Fock": 0.763, "MP2": 0.76, "CCSD(T)": 0.761, "ZBL": 0.806, "Kr–C": 0.809, "Molière": 0.881}, "formulas'_errors_in_%_of_r²SCAN's_distance": {"ZBL": 6.3, "Kr–C": 6.8, "Molière": 16.2}, "of_the_methods_but_Hartree–Fock": {"spread_in_%_of_r²SCAN's_distance": 0.6, "against_ZBL": "all stop the atoms closer together"}}, {"energy_eV": 1000, "distance_Å": {"r²SCAN": 0.535, "LDA": 0.534, "PBE0": 0.535, "ωB97M-V": 0.535, "Hartree–Fock": 0.535, "ZBL": 0.562, "Kr–C": 0.567, "Molière": 0.612}, "formulas'_errors_in_%_of_r²SCAN's_distance": {"ZBL": 5.1, "Kr–C": 5.9, "Molière": 14.4}, "of_the_methods_but_Hartree–Fock": {"spread_in_%_of_r²SCAN's_distance": 0.2, "against_ZBL": "all stop the atoms closer together"}}, {"energy_eV": 3000, "distance_Å": {"r²SCAN": 0.3807, "LDA": 0.3803, "PBE0": 0.3807, "ωB97M-V": 0.3808, "Hartree–Fock": 0.3809, "ZBL": 0.384, "Kr–C": 0.3869, "Molière": 0.4026}, "formulas'_errors_in_%_of_r²SCAN's_distance": {"ZBL": 0.9, "Kr–C": 1.6, "Molière": 5.7}, "of_the_methods_but_Hartree–Fock": {"spread_in_%_of_r²SCAN's_distance": 0.1, "against_ZBL": "all stop the atoms closer together"}}]}, "momentum_transfer_cross_section": {"about": "The classical scattering integral of 1 − cos θ over the impact area, at that energy in the centre-of-mass frame, by our own quadrature. A calculated curve counts only where it's positive, so the pair's attraction is left out. The nuclear stopping is the energy that the moving atom loses to one at rest, integrated over the impact area, and so is that area times half its loss in a head-on collision. It's for the elements' mean masses, and leaves out electronic stopping.", "values": [{"energy_eV": 100, "area_Å²": {"r²SCAN": 3.53, "LDA": 3.48, "PBE0": 3.55, "ωB97M-V": 3.56, "MP2": 3.51, "CCSD(T)": 3.57, "ZBL": 4.24, "Kr–C": 4.24, "Molière": 4.82}, "formulas'_errors_in_%_of_r²SCAN's_area": {"ZBL": 19.9, "Kr–C": 19.9, "Molière": 36.3}, "nuclear_stopping": {"Fe on Ga": {"energy_in_the_laboratory_eV": 180, "eV_Å²": {"r²SCAN": 314.0, "ZBL": 377.0}}, "Ga on Fe": {"energy_in_the_laboratory_eV": 225, "eV_Å²": {"r²SCAN": 392.0, "ZBL": 470.0}}}}, {"energy_eV": 300, "area_Å²": {"r²SCAN": 2.18, "LDA": 2.17, "PBE0": 2.19, "ωB97M-V": 2.19, "MP2": 2.19, "CCSD(T)": 2.2, "ZBL": 2.48, "Kr–C": 2.51, "Molière": 2.94}, "formulas'_errors_in_%_of_r²SCAN's_area": {"ZBL": 13.7, "Kr–C": 14.8, "Molière": 34.8}, "nuclear_stopping": {"Fe on Ga": {"energy_in_the_laboratory_eV": 540, "eV_Å²": {"r²SCAN": 583.0, "ZBL": 662.0}}, "Ga on Fe": {"energy_in_the_laboratory_eV": 675, "eV_Å²": {"r²SCAN": 727.0, "ZBL": 827.0}}}}, {"energy_eV": 1000, "area_Å²": {"r²SCAN": 1.13, "LDA": 1.13, "PBE0": 1.13, "ωB97M-V": 1.13, "ZBL": 1.26, "Kr–C": 1.28, "Molière": 1.51}, "formulas'_errors_in_%_of_r²SCAN's_area": {"ZBL": 11.6, "Kr–C": 13.1, "Molière": 33.8}, "nuclear_stopping": {"Fe on Ga": {"energy_in_the_laboratory_eV": 1801, "eV_Å²": {"r²SCAN": 1010.0, "ZBL": 1120.0}}, "Ga on Fe": {"energy_in_the_laboratory_eV": 2249, "eV_Å²": {"r²SCAN": 1260.0, "ZBL": 1400.0}}}}, {"energy_eV": 3000, "area_Å²": {"r²SCAN": 0.584, "LDA": 0.583, "PBE0": 0.584, "ωB97M-V": 0.584, "ZBL": 0.618, "Kr–C": 0.628, "Molière": 0.709}, "formulas'_errors_in_%_of_r²SCAN's_area": {"ZBL": 5.8, "Kr–C": 7.5, "Molière": 21.5}, "nuclear_stopping": {"Fe on Ga": {"energy_in_the_laboratory_eV": 5403, "eV_Å²": {"r²SCAN": 1560.0, "ZBL": 1650.0}}, "Ga on Fe": {"energy_in_the_laboratory_eV": 6746, "eV_Å²": {"r²SCAN": 1950.0, "ZBL": 2060.0}}}}]}, "electronic_states": {"about": "In r²SCAN. The screening is the energy as a share of the bare nuclei's repulsion. The spin is the excess of electrons with one spin over those with the other, or 2S. Where S² is well over S(S + 1), the determinant mixes several spin states, and its spin needn't be the true ground state's. Other methods' spins are given where their lowest configuration's differs. A dipole is positive if the second atom's end is. The next configuration's energy is over the lowest's, and is given only where one that was run lies within 1 eV. It has to differ in its numbers of σ, π, δ or φ electrons, or of doubly filled orbitals.", "values": [{"distance_Å": 0.25, "screening": 0.183, "electrons": "24 σ, 24 π, 9 δ", "spin": 1, "S²": 0.76, "highest_filled_level_eV": -6.2, "dipole_D": -0.19, "starts_tried": 10}, {"distance_Å": 0.3, "screening": 0.143, "electrons": "25 σ, 24 π, 8 δ", "spin": 1, "S²": 0.75, "highest_filled_level_eV": -3.83, "dipole_D": 0.03, "next_configuration_eV": 0.52, "starts_tried": 11}, {"distance_Å": 0.35, "screening": 0.114, "electrons": "25 σ, 24 π, 8 δ", "spin": 1, "S²": 0.75, "highest_filled_level_eV": -4.27, "dipole_D": -0.57, "starts_tried": 7}, {"distance_Å": 0.4, "screening": 0.0893, "electrons": "25 σ, 24 π, 8 δ", "spin": 1, "S²": 0.76, "highest_filled_level_eV": -5.6, "dipole_D": -1.07, "starts_tried": 6}, {"distance_Å": 0.45, "screening": 0.069, "electrons": "25 σ, 24 π, 8 δ", "spin": 1, "S²": 0.76, "highest_filled_level_eV": -5.82, "dipole_D": -1.32, "starts_tried": 6}, {"distance_Å": 0.5, "screening": 0.0541, "electrons": "25 σ, 24 π, 8 δ", "spin": 1, "S²": 0.76, "highest_filled_level_eV": -5.88, "dipole_D": -1.37, "starts_tried": 6}, {"distance_Å": 0.6, "screening": 0.035, "electrons": "25 σ, 24 π, 8 δ", "spin": 1, "S²": 0.76, "highest_filled_level_eV": -5.93, "dipole_D": -1.47, "starts_tried": 7}, {"distance_Å": 0.7, "screening": 0.0241, "electrons": "25 σ, 24 π, 8 δ", "spin": 1, "S²": 0.76, "highest_filled_level_eV": -5.79, "dipole_D": -1.87, "starts_tried": 9}, {"distance_Å": 0.8, "screening": 0.0169, "electrons": "25 σ, 24 π, 8 δ", "spin": 1, "S²": 0.77, "highest_filled_level_eV": -4.94, "dipole_D": -1.53, "spin_in_other_methods": {"Hartree–Fock": 3}, "next_configuration_eV": 0.81, "starts_tried": 13}, {"distance_Å": 0.9, "screening": 0.0116, "electrons": "25 σ, 24 π, 8 δ", "spin": 1, "S²": 0.81, "highest_filled_level_eV": -4.4, "dipole_D": -0.7, "spin_in_other_methods": {"Hartree–Fock": 3}, "next_configuration_eV": 0.44, "starts_tried": 13}, {"distance_Å": 1.0, "screening": 0.00795, "electrons": "25 σ, 24 π, 8 δ", "spin": 1, "S²": 0.77, "highest_filled_level_eV": -4.16, "dipole_D": -0.35, "next_configuration_eV": 0.5, "starts_tried": 15}, {"distance_Å": 1.1, "screening": 0.00545, "electrons": "25 σ, 24 π, 8 δ", "spin": 1, "S²": 0.76, "highest_filled_level_eV": -4.06, "dipole_D": -0.91, "spin_in_other_methods": {"Hartree–Fock": 3}, "next_configuration_eV": 0.77, "starts_tried": 14}, {"distance_Å": 1.2, "screening": 0.00373, "electrons": "26 σ, 24 π, 7 δ", "spin": 3, "S²": 3.83, "highest_filled_level_eV": -3.98, "dipole_D": 0.34, "spin_in_other_methods": {"LDA": 1, "MP2": 1, "CCSD(T)": 1}, "next_configuration_eV": 0.34, "starts_tried": 22}, {"distance_Å": 1.3, "screening": 0.00248, "electrons": "26 σ, 24 π, 7 δ", "spin": 3, "S²": 3.83, "highest_filled_level_eV": -4.07, "dipole_D": 0.24, "spin_in_other_methods": {"Hartree–Fock": 5, "MP2": 1}, "next_configuration_eV": 0.86, "starts_tried": 22}, {"distance_Å": 1.4, "screening": 0.00162, "electrons": "26 σ, 24 π, 7 δ", "spin": 3, "S²": 3.84, "highest_filled_level_eV": -4.17, "dipole_D": 0.11, "spin_in_other_methods": {"Hartree–Fock": 5, "MP2": 1}, "next_configuration_eV": 0.91, "starts_tried": 25}, {"distance_Å": 1.5, "screening": 0.00103, "electrons": "26 σ, 24 π, 7 δ", "spin": 3, "S²": 3.86, "highest_filled_level_eV": -3.97, "dipole_D": -0.03, "spin_in_other_methods": {"Hartree–Fock": 5, "MP2": 1}, "next_configuration_eV": 0.52, "starts_tried": 21}, {"distance_Å": 1.6, "screening": 0.000611, "electrons": "26 σ, 24 π, 7 δ", "spin": 3, "S²": 3.9, "highest_filled_level_eV": -3.67, "dipole_D": -0.16, "spin_in_other_methods": {"MP2": 5}, "next_configuration_eV": 0.3, "starts_tried": 21}, {"distance_Å": 1.8, "screening": 0.000117, "electrons": "26 σ, 24 π, 7 δ", "spin": 3, "S²": 4.07, "highest_filled_level_eV": -3.35, "dipole_D": -0.39, "next_configuration_eV": 0.02, "starts_tried": 23}, {"distance_Å": 2.0, "screening": -0.000189, "electrons": "27 σ, 24 π, 6 δ", "spin": 3, "S²": 4.04, "highest_filled_level_eV": -4.19, "dipole_D": -0.81, "next_configuration_eV": 0.48, "starts_tried": 16}, {"distance_Å": 2.2, "screening": -0.00034, "electrons": "27 σ, 24 π, 6 δ", "spin": 3, "S²": 4.16, "highest_filled_level_eV": -4.34, "dipole_D": -0.78, "next_configuration_eV": 0.33, "starts_tried": 22}]}, "convergence_with_the_basis": [{"distance_Å": 0.4, "r²SCAN_eV": {"double_zeta": 2632.5, "triple_zeta": 2590.5, "quadruple_zeta": 2587.8}, "triple_over_quadruple_in_%": 0.1}, {"distance_Å": 0.8, "r²SCAN_eV": {"double_zeta": 248.6, "triple_zeta": 244.9, "quadruple_zeta": 244.4}, "triple_over_quadruple_in_%": 0.2}, {"distance_Å": 1.2, "r²SCAN_eV": {"double_zeta": 36.28, "triple_zeta": 36.04, "quadruple_zeta": 35.97}, "triple_over_quadruple_in_%": 0.2}, {"distance_Å": 1.6, "r²SCAN_eV": {"double_zeta": 4.478, "triple_zeta": 4.433, "quadruple_zeta": 4.41}, "triple_over_quadruple_in_%": 0.5}], "against_VASP": {"about": "How close VASP's PAW files can come. These are other runs than those above: r²SCAN without spin and with Fermi smearing of 0.3 eV, for the pair and its atoms, so that both codes treat spin and occupations alike. The values are free energies. VASP had its PBE-made files, a cubic box of 11 Å and the stated cutoff. Its error is against PySCF with all electrons, and includes those of its frozen cores, its overlapping spheres, its cutoff and its box, and that of PySCF's basis. The box's reached 3.5% in tests with Cs, at 3 eV. VASP's error is given as a percentage only where the all-electron repulsion is over 3 eV. A null is a run that didn't converge or finish, as VASP's may not where its spheres overlap far.", "values": [{"distance_Å": 0.9, "all_electrons_eV": 147.3, "VASP_eV": {"Fe and Ga at 400 eV": 54.43, "Fe_pv and Ga_d at 400 eV": 112.9, "Fe_sv_GW and Ga_sv_GW at 900 eV": 175.5}, "error_in_%": {"Fe and Ga at 400 eV": -63.0, "Fe_pv and Ga_d at 400 eV": -23.4, "Fe_sv_GW and Ga_sv_GW at 900 eV": 19.1}}, {"distance_Å": 1.0, "all_electrons_eV": 89.51, "VASP_eV": {"Fe and Ga at 400 eV": 33.57, "Fe_pv and Ga_d at 400 eV": 61.5, "Fe_sv_GW and Ga_sv_GW at 900 eV": 97.25}, "error_in_%": {"Fe and Ga at 400 eV": -62.5, "Fe_pv and Ga_d at 400 eV": -31.3, "Fe_sv_GW and Ga_sv_GW at 900 eV": 8.6}}, {"distance_Å": 1.1, "all_electrons_eV": 54.82, "VASP_eV": {"Fe and Ga at 400 eV": 20.64, "Fe_pv and Ga_d at 400 eV": 35.4, "Fe_sv_GW and Ga_sv_GW at 900 eV": 56.27}, "error_in_%": {"Fe and Ga at 400 eV": -62.4, "Fe_pv and Ga_d at 400 eV": -35.4, "Fe_sv_GW and Ga_sv_GW at 900 eV": 2.7}}, {"distance_Å": 1.2, "all_electrons_eV": 33.65, "VASP_eV": {"Fe and Ga at 400 eV": 12.53, "Fe_pv and Ga_d at 400 eV": 22.09, "Fe_sv_GW and Ga_sv_GW at 900 eV": 33.51}, "error_in_%": {"Fe and Ga at 400 eV": -62.7, "Fe_pv and Ga_d at 400 eV": -34.4, "Fe_sv_GW and Ga_sv_GW at 900 eV": -0.4}}, {"distance_Å": 1.3, "all_electrons_eV": 20.29, "VASP_eV": {"Fe and Ga at 400 eV": 7.587, "Fe_pv and Ga_d at 400 eV": 14.64, "Fe_sv_GW and Ga_sv_GW at 900 eV": 20.07}, "error_in_%": {"Fe and Ga at 400 eV": -62.6, "Fe_pv and Ga_d at 400 eV": -27.9, "Fe_sv_GW and Ga_sv_GW at 900 eV": -1.1}}, {"distance_Å": 1.4, "all_electrons_eV": 11.77, "VASP_eV": {"Fe and Ga at 400 eV": 4.494, "Fe_pv and Ga_d at 400 eV": 9.722, "Fe_sv_GW and Ga_sv_GW at 900 eV": 11.73}, "error_in_%": {"Fe and Ga at 400 eV": -61.8, "Fe_pv and Ga_d at 400 eV": -17.4, "Fe_sv_GW and Ga_sv_GW at 900 eV": -0.4}}, {"distance_Å": 1.5, "all_electrons_eV": 6.323, "VASP_eV": {"Fe and Ga at 400 eV": 2.408, "Fe_pv and Ga_d at 400 eV": 6.017, "Fe_sv_GW and Ga_sv_GW at 900 eV": 6.362}, "error_in_%": {"Fe and Ga at 400 eV": -61.9, "Fe_pv and Ga_d at 400 eV": -4.8, "Fe_sv_GW and Ga_sv_GW at 900 eV": 0.6}}, {"distance_Å": 1.6, "all_electrons_eV": 2.843, "VASP_eV": {"Fe and Ga at 400 eV": 0.889, "Fe_pv and Ga_d at 400 eV": 3.113, "Fe_sv_GW and Ga_sv_GW at 900 eV": 2.886}}, {"distance_Å": 1.8, "all_electrons_eV": -0.724, "VASP_eV": {"Fe and Ga at 400 eV": -1.14, "Fe_pv and Ga_d at 400 eV": -0.546, "Fe_sv_GW and Ga_sv_GW at 900 eV": -0.71}}, {"distance_Å": 2.0, "all_electrons_eV": -2.019, "VASP_eV": {"Fe and Ga at 400 eV": -2.126, "Fe_pv and Ga_d at 400 eV": -1.969, "Fe_sv_GW and Ga_sv_GW at 900 eV": -2.01}}, {"distance_Å": 2.2, "all_electrons_eV": -2.37, "VASP_eV": {"Fe and Ga at 400 eV": -2.4, "Fe_pv and Ga_d at 400 eV": -2.346, "Fe_sv_GW and Ga_sv_GW at 900 eV": -2.36}}]}, "notes_on_the_results": {"doubts": ["CCSD(T) isn't given at 1.1 Å, where its two bases seem to have ended in unlike determinants.", "At 1.6 Å a coupled-cluster amplitude is over 0.25, so one determinant describes the pair poorly, and MP2 and CCSD(T) are less sure there.", "At 1.3, 1.4 Å MP2 is over 1.5 eV and over 10% from CCSD(T), so its second order isn't enough there."]}, "run_times": ["a free atom's levels in PySCF, in r²SCAN and then Hartree–Fock, to choose its frozen core, 2 runs (1 atoms): 3 to 9 s each on 16 vCPUs (AMD EPYC).", "all-electron runs of a free atom in PySCF: a search of its configurations in r²SCAN, and then LDA, PBE0, ωB97M-V, Hartree–Fock, MP2 and CCSD(T), 2 runs (1 atoms): 23 to 88 s each on 16 vCPUs (AMD EPYC).", "all-electron runs of the pair at each distance in PySCF: a search of its configurations in r²SCAN, and then LDA, PBE0, ωB97M-V, Hartree–Fock, MP2 and CCSD(T) (2 atoms): 3,008 s on 32 vCPUs (AMD EPYC).", "a search of the pair's configurations, in all-electron Hartree–Fock in PySCF (2 atoms): 2,723 s on 16 vCPUs (AMD EPYC).", "all-electron runs of a free atom in PySCF, from each high-spin filling of its s and d orbitals: r²SCAN, LDA, PBE0, ωB97M-V, Hartree–Fock, MP2 and CCSD(T) (1 atoms): 106 s on 16 vCPUs (AMD EPYC).", "all-electron r²SCAN single points without spin in PySCF, of the pair and its atoms (2 atoms): 175 s on 16 vCPUs (AMD EPYC)."]}